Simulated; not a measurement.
{"material": "amorphous Si₅₁Y₂₅La₁₈Zr₆ oxide", "nominal_atomic_percent": {"La": 6.46, "O": 64.09, "Si": 18.31, "Y": 8.98, "Zr": 2.15}, "how_its_cells_were_made": "The learned potential PET-MAD-S 1.6 cooled 6 melts of about 101 atoms (starting temperature 3900 to 4500 K) at 86 to 98 K/ps, with its pressure corrected to DFT's, to 45% of their starting temperature, and then to 300 K in a few ps. VASP, in r²SCAN+rVV10 without spin, then relaxed each glass's atoms and volume at 0 K. Springs kept the hot anions from pairing. So fast a quench leaves more disorder than a real glass has, and the composition may really crystallise or unmix.", "cell": "Number 4 of 6. One cell's values scatter about the glass's.", "atoms_in_the_cell": {"La": 6, "O": 63, "Si": 18, "Y": 8, "Zr": 3}, "structure": {"method": "A learned potential's quench, last relaxed in r²SCAN+rVV10 by our DFT code.", "cubic_cell_side_angstrom": 10.965, "positions_angstrom": {"La": [[3.8, 4.32, 1.23], [9.05, 8.03, 4.4], [9.47, 2.29, 10.5], [10.05, 7.15, 10.72], [9.6, 2.72, 5.19], [6.21, 5.32, 5.38]], "O": [[0.6, 4.58, 8.53], [2.33, 2.99, 2.31], [1.78, 8.4, 5.74], [0.75, 8.08, 8.92], [10.92, 6.34, 5.23], [7.47, 9.4, 6.51], [5.45, 7.04, 7.28], [5.28, 1.51, 8.83], [3.58, 6.65, 1.68], [0.97, 7.7, 1.25], [6.88, 2.91, 6.55], [7.41, 9.57, 3.56], [4.63, 1.15, 2.24], [2.53, 1.47, 7.13], [4.13, 4.27, 6.91], [6.15, 3.26, 2.18], [1.57, 5.93, 3.08], [7.3, 1.07, 2.79], [8.7, 0.38, 9.32], [3.99, 2.41, 4.71], [5.06, 10.29, 7.22], [8.81, 0.5, 4.97], [5.05, 7.58, 9.9], [2.56, 10.6, 4.73], [2.31, 0.16, 2.12], [7.86, 4.07, 3.97], [6.85, 9.53, 10.19], [9.81, 6.38, 8.01], [6.81, 5.08, 8.03], [9.38, 9.52, 0.32], [10.2, 8.71, 6.39], [1.05, 2.19, 9.22], [10.68, 1.26, 1.2], [0.27, 9.39, 3.67], [3.67, 0.82, 10.78], [8.03, 6.56, 5.81], [2.55, 6.33, 7.23], [1.82, 4.53, 5.35], [0.65, 3.77, 0.22], [7.69, 7.05, 10.06], [9.01, 8.92, 8.78], [1.46, 9.96, 10.68], [8.98, 7.19, 2.07], [6.22, 0.37, 5.13], [0.74, 10.66, 8.25], [4.48, 9.71, 1.19], [0.54, 1.83, 3.9], [3.01, 9.33, 8.58], [5.29, 3.82, 10.35], [2.64, 8.39, 3.26], [10.71, 1.54, 6.97], [8.97, 3.18, 1.73], [3.96, 6.12, 5.01], [5.15, 8.91, 5.05], [7.41, 2.83, 9.23], [10.7, 4.27, 3.67], [6.63, 6.82, 3.45], [2.83, 4.42, 9.92], [6.48, 1.53, 0.29], [9.42, 4.74, 10.02], [7.36, 5.25, 1.47], [6.46, 7.77, 1.22], [9.14, 3.83, 7.55]], "Si": [[6.46, 7.92, 10.56], [2.14, 7.19, 2.21], [5.97, 2.43, 9.94], [1.12, 1.27, 7.82], [0.78, 5.29, 4.33], [3.11, 5.26, 6.09], [1.39, 3.74, 9.73], [8.51, 9.88, 9.97], [1.71, 9.28, 4.37], [7.45, 6.74, 2.06], [7.49, 3.66, 7.82], [7.5, 0.11, 4.09], [7.7, 3.94, 2.38], [9.96, 4.87, 8.53], [6.03, 9.92, 5.98], [3.67, 0.14, 1.25], [1.51, 9.5, 9.18], [6.12, 1.67, 1.89]], "Y": [[4.66, 5.56, 8.78], [9.44, 10.54, 7.19], [7.66, 7.37, 7.72], [3.8, 8.28, 6.7], [4.7, 10.37, 9.53], [4.64, 1.88, 6.64], [4.99, 8.34, 2.9], [0.33, 10.13, 1.49]], "Zr": [[0.48, 7.33, 7.0], [0.31, 2.91, 2.14], [2.56, 1.48, 3.84]]}}, "density": {"method": "The volume that VASP's r²SCAN+rVV10 gave after the learned potential's quench.", "known_error": "It was 4% from the measured density (root mean square) in 45 oxide glasses and dense films.", "g_per_cm3": 4.2}, "thermal_conductivity": {"method": "Calculated by the harmonic theory of Allen and Feldman, in r²SCAN+rVV10 without spin, by our plane-wave PAW DFT code. That relaxed the cell's atoms again at its volume, to 0.003 eV/Å, and found its force constants by perturbation theory, at 500 eV and Γ. They were interpolated to 4×4×4 wavevectors, with the long-ranged forces of the Born charges. A mode's diffusivity sums its couplings to the others by the heat flux, and we gave that sum's delta function a Gaussian's standard deviation of 1.3 meV, which is four spacings of the lower half of the modes. The modes have Bose–Einstein statistics, and the structure is frozen at every temperature. Anharmonicity, the long free paths of sound waves, any electrons' heat and a film's interfaces are left out.", "known_error": "It usually reads low, and it failed its check on films. For about 55 bulk oxide glasses at room temperature, it gave a median 0.8 of the measured value, and 0.65 to 1.1 for eight in ten. About a quarter of those were measured as diffusivities, which we multiplied by our own heat capacities. For 19 oxide and nitride films the median was 0.8 too, but that range was 0.5 to 1.6, and it predicted the changes between one laboratory's films no better than assuming none. In–Zn and In–Ga–Zn oxides read 0.45 to 0.75, and no oxide of Hf or Zr could be checked. Other temperatures are nearly unchecked, and the cold values can be much lower still, as Si₃N₄'s was at 100 K.", "at_300_k_w_per_m_k": 0.696, "along_x_y_and_z_at_300_k_w_per_m_k": [0.684, 0.686, 0.718], "by_temperature_w_per_m_k": {"100 K": 0.392, "150 K": 0.515, "200 K": 0.597, "250 K": 0.654, "300 K": 0.696, "400 K": 0.752, "500 K": 0.785, "600 K": 0.807}}, "dielectric_response": {"method": "Perturbation theory in r²SCAN+rVV10 by our DFT code, on a shifted 2×2×2 mesh, with the ions' part from the harmonic modes at Γ. One soft mode can dominate that part in a cell.", "known_error": "These weren't themselves checked against measurements. In 356 oxide cells both constants were a median 2% above those of a method in VASP, whose static constant erred by about 25% against measured oxides. That one was 1.6 to 1.8 times too high for five of nine films with much La or Zr, and only 0.4 to 0.6 of the four highest measured constants, those of Nb₂O₅, SrTa₂O₆, LaLuO₃ and a bismuth borate.", "electronic_dielectric_constant": 3.21, "static_dielectric_constant": 12.6, "mean_born_charges_e": {"La": 4.09, "O": -2.01, "Si": 3.22, "Y": 3.75, "Zr": 4.76}}, "run_times": ["r²SCAN+rVV10 relaxation, perturbation theory with a field and Allen–Feldman sums in our DFT code (98 atoms): 706 s on 16 vCPUs (AMD EPYC)."]}